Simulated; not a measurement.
{"formula": "InGa3N4", "space_group": "Cm", "property": "point defect", "of": {"defect": "O on N's site", "site": ["N", "2a", 0.4265, 0, 0.7427]}, "method": {"name": "r²SCAN supercell at one k-point, searched from several starting structures in PBEsol, relaxed in VASP, given its energies by single points in our DFT code, corrected for its size, and set against HSE06's band edges", "program": "VASP 6.6.1 for the supercells' structures, with our DFT code for their energies, our DFT code for the band edges and the permittivity, and pydefect 0.10.1 for the correction", "known_error": "Twenty donors' levels were 0.15 eV from measured ones on average, but the seven deeper than 0.1 eV were 0.4 off and the worst 1.4; formation energies were 0.5 eV off for Schottky and Frenkel pairs, nearly all in halides, and a like calculation of neutral oxygen vacancies was 0.8 eV off. All those tests but the oxygen vacancies' had VASP's energies for the supercells, and not our DFT code's. The cells weren't relaxed again in our DFT code, which would usually change the energies only slightly."}, "notes": ["Only the nearest neighbours are listed, so longer bonds may be left out.", "The remaining notes are on the crystal's structure and ground state.", "The gap in r²SCAN is typically 20 to 30% too narrow, by our tests."], "caution": "Some of these results are doubtful; see the notes after them.", "structure": {"cell": {"a": 12.063, "b": 3.266, "c": 5.681, "beta": 117.8}, "sites": [["In", "2a", 0, 0, 0], ["Ga", "2a", 0.2459, 0, 0.5812], ["Ga", "2a", 0.4981, 0, 0.5038], ["Ga", "2a", 0.7542, 0, 0.0913], ["N", "2a", 0.1994, 0, 0.1997], ["N", "2a", 0.4265, 0, 0.7427], ["N", "2a", 0.6864, 0, 0.6925], ["N", "2a", 0.9374, 0, 0.2919]], "relaxed_in": "r²SCAN", "starting_structure": "an ordered model of a disordered alloy, made by putting other elements into a structure from the Materials Project or the Crystallography Open Database and relaxing it with the learned potential PET-OMat"}, "values": {"host_band_gap_eV": 2.18, "stable_charges": [1, 0], "further_charges_may_be_stable": true, "transition_levels": [{"charges": "+1/0", "above_valence_band_eV": 2.16, "below_conduction_band_eV": 0.02, "kind": "shallow donor"}], "formation_energy_with_fermi_level_at_valence_band_top_eV": {"+1": -1.38, "0": 0.79}, "formation_energy_with_fermi_level_in_mid_gap_eV": -0.29, "growth_for_these_energies": {"chemical_potentials_from_elements_at_0_K_eV": {"O": -3.09, "N": -0.2}, "in_equilibrium_with": ["the phases into which the crystal would decompose, in its place", "elemental In", "solid GaN from the Materials Project", "solid InO from Alexandria"]}}, "ground_state": {"method": "r²SCAN", "program": "our DFT code", "energy_above_hull_meV_per_atom": 55, "magnetic_order": "none"}, "notes_on_the_results": {"notes": ["Charges from +1 to −1 were calculated, in a supercell of 72 atoms whose images lie 9.8 Å apart. There, at one mean-value k-point, away from Γ, VASP relaxed ten defect structures with PBEsol, and then, with r²SCAN, the best at each charge that the defect held. A relaxation stops, often at its first step in the second functional, once it is predicted to gain under 4 meV more in the first or 8 meV in the second, and that gain is counted. One that runs out of steps may have up to 50 meV left. The size correction (after Kumagai and Oba) uses a static permittivity of 10.6 to 11.5 by axis. Of three sites it is on the one that is lowest at a charge of +1, by 0.26 and 0.51 eV in PBEsol. Its other charges were started only there, and on another site its levels may differ. Of the four sites that N has, only three were calculated.", "Aligned by the mean electrostatic potential, HSE06's valence-band top lies 0.54 eV below r²SCAN's, and its conduction-band bottom 0.25 eV above r²SCAN's, whose gap is 1.39 eV with the supercell's settings. Unless it is said below, a deep level stays put while those edges move, so its depth changes by that edge's shift.", "The formation energies and levels are from single points in our DFT code with r²SCAN, at the same k-point, on the structures that VASP relaxed: the perfect cell's and the defect's at a charge of +1. The elements' energies are our DFT code's too, as the chemical potentials are. The structures, the spins, the orbitals that decide which states count and the band masses are VASP's. So are r²SCAN's own gap and band edges above.", "The level (+1/0) is shallow: no deeper state of its electron was found by a search that began in PBEsol, and a hydrogen-like model with a calculated band mass of 0.15 free-electron masses binds it by roughly 0.018 eV.", "At a charge of +1, it has 2 Ga at 2.00 Å and 2 In at 2.16 Å, where N had 2 Ga at 1.92 Å and 2 In at 2.09 Å.", "By these energies the crystal can't form from N₂ at 1000 K and 1 bar (−1.03 eV for N), so, of the growths that its competing phases allow, the one that needs the least of that gas is taken, whether or not it is the best. These energies put the crystal 55 meV per atom above its competing phases of other formulas, so it is taken as level with them, which narrows the chemical potentials' range or fixes them.", "At a charge of −1 each of the search's usual starting structures that settled in PBEsol left the extra electrons in its conduction band, which lies too low, or just below it, in an orbital that reaches far from the defect. In the perfect supercell, the best of nine other k-points puts the lowest empty level 0.97 eV higher than the usual one does. So four distorted starting structures were relaxed again at that k-point, whose total energies can't be set against the usual one's. None gave a settled structure with those electrons localised below the usual k-point's conduction band. A DX centre isn't ruled out.", "With the Fermi level less than 1.38 eV above the valence-band top its energy is below zero, so it would form until it had pushed the Fermi level back. No growth is in equilibrium with so unstable a crystal. Its own atoms' chemical potentials are on average 0.06 eV higher than those that are used, and one element's may be several times that, which would shift the formation energies, but not the levels."]}, "run_times": {"this_property": ["Our DFT code, r²SCAN single point, 3 runs: from 4 s (8 atoms, 96 k-points) to 21 s (72 atoms, 1 k-point) on 4 vCPUs, summing to 46 s.", "Our DFT code, HSE06 single point with band energies (8 atoms, 225 k-points, bands at 1 k-point): 77 s on 16 vCPUs (AMD EPYC).", "Our DFT code, r²SCAN single point with band energies (8 atoms, 225 k-points, bands at 4 k-points): 9 s on 4 vCPUs (AMD EPYC).", "Our DFT code, r²SCAN DFPT Γ-point phonons, permittivity and Born charges with their ground state (8 atoms, 240 k-points, 1,080-point k-mesh for the density and further k-points of its own for the field's response): 61 s on 16 vCPUs (AMD EPYC).", "pydefect, finite-size charge corrections, 9 runs: 2 to 3 s each on 4 vCPUs (AMD EPYC), summing to 21 s.", "Its runs, timed or not, include those on the perfect crystal, and any on an element, but not those behind its hull of competing phases."]}}